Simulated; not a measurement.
{"formula": "SrNi2Te3O8Cl2", "space_group": "P2_1/c", "property": "band gap", "method": {"name": "HSE06, without phonons or spin–orbit coupling, but for the values that name the coupling", "program": "dft", "known_error": "In our tests on 44 magnetic insulators of 3d metals, HSE06 missed the measured gap, mostly an edge of absorption, by 0.7 eV on average, and was usually too wide."}, "notes": ["Whether the gap is direct is judged in the zone of the magnetic cell, which is twice as large as the crystal's primitive cell and folds its bands.", "Excitations within a partly filled d shell can absorb light far below this gap.", "That is with the moments along c, and is only an estimate, since a magnet's band edges may be other states in the two methods.", "The remaining notes are on the crystal's structure and ground state.", "r²SCAN+U+rVV10 can choose the wrong magnetic order, or give one to a crystal that really has none."], "values": {"band_gap_eV": 4.28, "gap_type": "indirect, but nearly direct", "least_direct_gap_eV": 4.3, "band_gap_with_spin_orbit_eV": 4.25, "sizes_of_the_largest_moments_within_atomic_spheres_μB": {"Ni": 1.71}}, "structure": {"cell": {"a": 6.632, "b": 8.869, "c": 19.269, "beta": 109.04}, "sites": [["Sr", "4e", 0.0179, 0.0839, 0.2783], ["Ni", "4e", 0.3164, 0.5359, 0.6802], ["Ni", "4e", 0.4176, 0.7466, 0.8178], ["Te", "4e", 0.0364, 0.227, 0.615], ["Te", "4e", 0.3, 0.0688, 0.8942], ["Te", "4e", 0.4006, 0.608, 0.1337], ["Cl", "4e", 0.2335, 0.5892, 0.5524], ["Cl", "4e", 0.4585, 0.205, 0.5519], ["O", "4e", 0.0116, 0.0357, 0.8402], ["O", "4e", 0.1022, 0.7068, 0.8145], ["O", "4e", 0.1234, 0.0214, 0.6277], ["O", "4e", 0.2857, 0.194, 0.1817], ["O", "4e", 0.3157, 0.2343, 0.3571], ["O", "4e", 0.3216, 0.7339, 0.2], ["O", "4e", 0.38, 0.523, 0.3182], ["O", "4e", 0.414, 0.5208, 0.7955]], "relaxed_in": "r²SCAN+U+rVV10 (U = 2.4 eV on Ni)", "starting_structure": "a calculated one from the Materials Project"}, "ground_state": {"method": "r²SCAN+U+rVV10", "program": "dft", "energy_above_hull_meV_per_atom": 0, "band_gap_eV": 3.44, "band_gap_with_spin_orbit_eV": 3.41, "magnetic_order": "antiferromagnetic"}, "notes_on_the_results": {"notes": ["The gap with spin–orbit coupling is HSE06's, less the 0.03 eV that the coupling takes from the gap in r²SCAN+U+rVV10 on this structure."]}, "run_times": {"this_property": ["HSE06 single point with band energies (128 atoms, 4 k-points, bands at 1 k-point, spin-polarised): 5.1 min on 32 vCPUs (Intel Xeon)."]}}